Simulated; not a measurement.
{"formula": "C21H34O4SSi", "space_group": "P1", "property": "electric field gradients and quadrupole couplings", "method": {"name": "r²SCAN+rVV10", "program": "dft", "known_error": "In our tests on 74 crystals, 83 quadrupole couplings of various elements lay typically 10% from the measured ones, and within 25% four times in five, though small ones can be far off."}, "notes": ["The gradients are for atoms at rest. Vzz is the tensor's principal value of largest size. A coupling is the size of eQVzz/h, for the isotope's tabulated quadrupole moment Q (Stone, IAEA, INDC(NDS)-0833, 2021). A site's number counts its element's sites in the structure's order.", "Our tests had no ²H. Where water or a CH₃, NH₃ or NH₄ group turns, a measured coupling is an average, and can be far smaller.", "The remaining notes are on the crystal's structure and ground state.", "In a crystal of molecules, the gap in r²SCAN+rVV10 was typically 35 to 45% narrower than by G₀W₀ in our tests."], "caution": "Some of these results are doubtful; see the notes after them.", "structure": {"cell": {"a": 6.208, "b": 7.621, "c": 11.983, "alpha": 88.48, "beta": 86.33, "gamma": 68.11}, "sites": [["H", "1a", 0, 0, 0], ["H", "1a", 0.0051, 0.0814, 0.8602], ["H", "1a", 0.0774, 0.1971, 0.9695], ["H", "1a", 0.1797, 0.4003, 0.2394], ["H", "1a", 0.1802, 1.0141, 0.5987], ["H", "1a", 0.191, 0.5068, 0.7293], ["H", "1a", 0.1773, 0.6225, 0.0386], ["H", "1a", 0.1982, 0.4589, 0.9329], ["H", "1a", 0.2369, 0.0775, 0.3132], ["H", "1a", 0.2193, 0.3925, 0.4889], ["H", "1a", 0.3646, 0.2397, 0.5961], ["H", "1a", 0.3818, 0.8373, 0.097], ["H", "1a", 0.3936, 0.6615, 0.3314], ["H", "1a", 0.4045, 0.0421, 0.7567], ["H", "1a", 0.4412, 0.0431, 0.067], ["H", "1a", 0.4514, 0.1649, 0.8706], ["H", "1a", 0.4894, 0.7538, 0.5532], ["H", "1a", 0.5242, 0.2703, 0.4744], ["H", "1a", 0.4988, 0.4702, 0.1448], ["H", "1a", 0.573, 0.4423, 0.6402], ["H", "1a", 0.5513, 0.1506, 0.2223], ["H", "1a", 0.6493, 0.8208, 0.0264], ["H", "1a", 0.661, 0.9432, 0.8308], ["H", "1a", 0.6655, 0.377, 0.8328], ["H", "1a", 0.7352, 0.483, 0.9462], ["H", "1a", 0.7491, 0.6064, 0.4033], ["H", "1a", 0.7913, 0.5481, 0.808], ["H", "1a", 0.7703, 0.9315, 0.5195], ["H", "1a", 0.8177, 0.5904, 0.1531], ["H", "1a", 0.8599, 0.7819, 0.6948], ["H", "1a", 0.8965, 0.0984, 0.6615], ["H", "1a", 0.9259, 0.616, 0.5868], ["H", "1a", 0.9461, 0.1686, 0.5233], ["H", "1a", 0.9855, 0.6896, 0.9302], ["Si", "1a", 0.3682, 0.6955, 0.8654], ["C", "1a", 0.0449, 0.3432, 0.2342], ["C", "1a", 0.076, 0.1646, 0.2765], ["C", "1a", 0.0932, 0.0585, 0.9385], ["C", "1a", 0.0935, 0.8083, 0.4299], ["C", "1a", 0.1652, 0.6073, 0.9492], ["C", "1a", 0.2182, 0.6141, 0.6727], ["C", "1a", 0.3199, 0.7035, 0.4156], ["C", "1a", 0.3505, 0.9301, 0.9217], ["C", "1a", 0.379, 0.3427, 0.5339], ["C", "1a", 0.4203, 0.5036, 0.5903], ["C", "1a", 0.4626, 0.9041, 0.0344], ["C", "1a", 0.4738, 0.0246, 0.8396], ["C", "1a", 0.4866, 0.6324, 0.5064], ["C", "1a", 0.6676, 0.5106, 0.8629], ["C", "1a", 0.66, 0.3842, 0.1814], ["C", "1a", 0.6871, 0.207, 0.225], ["C", "1a", 0.8388, 0.4516, 0.1858], ["C", "1a", 0.8958, 0.0988, 0.2709], ["C", "1a", 0.954, 0.8806, 0.5384], ["C", "1a", 0.9828, 0.72, 0.6239], ["C", "1a", 0.998, 0.0508, 0.5825], ["O", "1a", 0.0925, 0.7468, 0.2155], ["O", "1a", 0.282, 0.7418, 0.7357], ["O", "1a", 0.713, 0.526, 0.4595], ["O", "1a", 0.7171, 0.8465, 0.3282], ["S", "1a", 0.9433, 0.8611, 0.3055]], "relaxed_in": "r²SCAN+rVV10", "starting_structure": "a measured one from the Crystallography Open Database"}, "values": {"sites": {"H1": {"Vzz_1e21_V_per_m2": 2.77, "asymmetry": 0.02, "isotope": "2H", "quadrupole_coupling_size_MHz": 0.192, "highest_NQR_line_MHz": 0.145}, "H2": {"Vzz_1e21_V_per_m2": 2.8, "asymmetry": 0.02, "isotope": "2H", "quadrupole_coupling_size_MHz": 0.194, "highest_NQR_line_MHz": 0.146}, "H3": {"Vzz_1e21_V_per_m2": 2.76, "asymmetry": 0.03, "isotope": "2H", "quadrupole_coupling_size_MHz": 0.19, "highest_NQR_line_MHz": 0.144}, "H4": {"Vzz_1e21_V_per_m2": 2.87, "asymmetry": 0.05, "isotope": "2H", "quadrupole_coupling_size_MHz": 0.199, "highest_NQR_line_MHz": 0.151}, "H5": {"Vzz_1e21_V_per_m2": 2.86, "asymmetry": 0.05, "isotope": "2H", "quadrupole_coupling_size_MHz": 0.198, "highest_NQR_line_MHz": 0.151}, "H6": {"Vzz_1e21_V_per_m2": 2.52, "asymmetry": 0.06, "isotope": "2H", "quadrupole_coupling_size_MHz": 0.174, "highest_NQR_line_MHz": 0.133}, "H7": {"Vzz_1e21_V_per_m2": 2.82, "asymmetry": 0.03, "isotope": "2H", "quadrupole_coupling_size_MHz": 0.195, "highest_NQR_line_MHz": 0.148}, "H8": {"Vzz_1e21_V_per_m2": 2.89, "asymmetry": 0.03, "isotope": "2H", "quadrupole_coupling_size_MHz": 0.199, "highest_NQR_line_MHz": 0.151}, "H9": {"Vzz_1e21_V_per_m2": 2.79, "asymmetry": 0.07, "isotope": "2H", "quadrupole_coupling_size_MHz": 0.193, "highest_NQR_line_MHz": 0.148}, "H10": {"Vzz_1e21_V_per_m2": 2.77, "asymmetry": 0.03, "isotope": "2H", "quadrupole_coupling_size_MHz": 0.191, "highest_NQR_line_MHz": 0.145}, "H11": {"Vzz_1e21_V_per_m2": 2.83, "asymmetry": 0.03, "isotope": "2H", "quadrupole_coupling_size_MHz": 0.196, "highest_NQR_line_MHz": 0.148}, "H12": {"Vzz_1e21_V_per_m2": 2.73, "asymmetry": 0.02, "isotope": "2H", "quadrupole_coupling_size_MHz": 0.189, "highest_NQR_line_MHz": 0.143}, "H13": {"Vzz_1e21_V_per_m2": 2.77, "asymmetry": 0.05, "isotope": "2H", "quadrupole_coupling_size_MHz": 0.191, "highest_NQR_line_MHz": 0.146}, "H14": {"Vzz_1e21_V_per_m2": 2.8, "asymmetry": 0.02, "isotope": "2H", "quadrupole_coupling_size_MHz": 0.194, "highest_NQR_line_MHz": 0.146}, "H15": {"Vzz_1e21_V_per_m2": 2.76, "asymmetry": 0.03, "isotope": "2H", "quadrupole_coupling_size_MHz": 0.191, "highest_NQR_line_MHz": 0.145}, "H16": {"Vzz_1e21_V_per_m2": 2.75, "asymmetry": 0.03, "isotope": "2H", "quadrupole_coupling_size_MHz": 0.19, "highest_NQR_line_MHz": 0.144}, "H17": {"Vzz_1e21_V_per_m2": 2.56, "asymmetry": 0.07, "isotope": "2H", "quadrupole_coupling_size_MHz": 0.177, "highest_NQR_line_MHz": 0.136}, "H18": {"Vzz_1e21_V_per_m2": 2.8, "asymmetry": 0.01, "isotope": "2H", "quadrupole_coupling_size_MHz": 0.194, "highest_NQR_line_MHz": 0.146}, "H19": {"Vzz_1e21_V_per_m2": 2.86, "asymmetry": 0.07, "isotope": "2H", "quadrupole_coupling_size_MHz": 0.197, "highest_NQR_line_MHz": 0.151}, "H20": {"Vzz_1e21_V_per_m2": 2.67, "asymmetry": 0.01, "isotope": "2H", "quadrupole_coupling_size_MHz": 0.184, "highest_NQR_line_MHz": 0.139}, "H21": {"Vzz_1e21_V_per_m2": 2.88, "asymmetry": 0.05, "isotope": "2H", "quadrupole_coupling_size_MHz": 0.199, "highest_NQR_line_MHz": 0.152}, "H22": {"Vzz_1e21_V_per_m2": 2.81, "asymmetry": 0.03, "isotope": "2H", "quadrupole_coupling_size_MHz": 0.194, "highest_NQR_line_MHz": 0.147}, "H23": {"Vzz_1e21_V_per_m2": 2.8, "asymmetry": 0.02, "isotope": "2H", "quadrupole_coupling_size_MHz": 0.194, "highest_NQR_line_MHz": 0.146}, "H24": {"Vzz_1e21_V_per_m2": 2.86, "asymmetry": 0.03, "isotope": "2H", "quadrupole_coupling_size_MHz": 0.198, "highest_NQR_line_MHz": 0.15}, "H25": {"Vzz_1e21_V_per_m2": 2.86, "asymmetry": 0.03, "isotope": "2H", "quadrupole_coupling_size_MHz": 0.198, "highest_NQR_line_MHz": 0.15}, "H26": {"Vzz_1e21_V_per_m2": 3.91, "asymmetry": 0.15, "isotope": "2H", "quadrupole_coupling_size_MHz": 0.27, "highest_NQR_line_MHz": 0.213}, "H27": {"Vzz_1e21_V_per_m2": 2.89, "asymmetry": 0.03, "isotope": "2H", "quadrupole_coupling_size_MHz": 0.2, "highest_NQR_line_MHz": 0.152}, "H28": {"Vzz_1e21_V_per_m2": 2.64, "asymmetry": 0.03, "isotope": "2H", "quadrupole_coupling_size_MHz": 0.182, "highest_NQR_line_MHz": 0.138}, "H29": {"Vzz_1e21_V_per_m2": 2.87, "asymmetry": 0.05, "isotope": "2H", "quadrupole_coupling_size_MHz": 0.199, "highest_NQR_line_MHz": 0.151}, "H30": {"Vzz_1e21_V_per_m2": 2.75, "asymmetry": 0.05, "isotope": "2H", "quadrupole_coupling_size_MHz": 0.19, "highest_NQR_line_MHz": 0.145}, "H31": {"Vzz_1e21_V_per_m2": 2.81, "asymmetry": 0.03, "isotope": "2H", "quadrupole_coupling_size_MHz": 0.194, "highest_NQR_line_MHz": 0.147}, "H32": {"Vzz_1e21_V_per_m2": 2.61, "asymmetry": 0.03, "isotope": "2H", "quadrupole_coupling_size_MHz": 0.18, "highest_NQR_line_MHz": 0.137}, "H33": {"Vzz_1e21_V_per_m2": 2.72, "asymmetry": 0.03, "isotope": "2H", "quadrupole_coupling_size_MHz": 0.188, "highest_NQR_line_MHz": 0.143}, "H34": {"Vzz_1e21_V_per_m2": 2.89, "asymmetry": 0.03, "isotope": "2H", "quadrupole_coupling_size_MHz": 0.2, "highest_NQR_line_MHz": 0.151}, "Si": {"Vzz_1e21_V_per_m2": 4.41, "asymmetry": 0.15}, "C1": {"Vzz_1e21_V_per_m2": 3.07, "asymmetry": 0.07}, "C2": {"Vzz_1e21_V_per_m2": 3.02, "asymmetry": 0.2}, "C3": {"Vzz_1e21_V_per_m2": 0.6, "asymmetry": 0.18}, "C4": {"Vzz_1e21_V_per_m2": -2.3, "asymmetry": 0.32}, "C5": {"Vzz_1e21_V_per_m2": -1.21, "asymmetry": 0.24}, "C6": {"Vzz_1e21_V_per_m2": 3.7, "asymmetry": 0.07}, "C7": {"Vzz_1e21_V_per_m2": 4.01, "asymmetry": 0.21}, "C8": {"Vzz_1e21_V_per_m2": -1.59, "asymmetry": 0.08}, "C9": {"Vzz_1e21_V_per_m2": 0.66, "asymmetry": 0.37}, "C10": {"Vzz_1e21_V_per_m2": 0.57, "asymmetry": 0.88}, "C11": {"Vzz_1e21_V_per_m2": 0.58, "asymmetry": 0.49}, "C12": {"Vzz_1e21_V_per_m2": 0.5, "asymmetry": 0.35}, "C13": {"Vzz_1e21_V_per_m2": 3.17, "asymmetry": 0.29}, "C14": {"Vzz_1e21_V_per_m2": -1.32, "asymmetry": 0.07}, "C15": {"Vzz_1e21_V_per_m2": 2.99, "asymmetry": 0.12}, "C16": {"Vzz_1e21_V_per_m2": 3.05, "asymmetry": 0.19}, "C17": {"Vzz_1e21_V_per_m2": 3.53, "asymmetry": 0.03}, "C18": {"Vzz_1e21_V_per_m2": -2.18, "asymmetry": 0.11}, "C19": {"Vzz_1e21_V_per_m2": 1.16, "asymmetry": 0.72}, "C20": {"Vzz_1e21_V_per_m2": -0.92, "asymmetry": 0.77}, "C21": {"Vzz_1e21_V_per_m2": 0.99, "asymmetry": 0.42}, "O1": {"Vzz_1e21_V_per_m2": 12.2, "asymmetry": 0.17, "Vzz_axis": "towards a neighbouring S", "isotope": "17O", "quadrupole_coupling_size_MHz": 7.57, "highest_NQR_line_MHz": 2.26}, "O2": {"Vzz_1e21_V_per_m2": 15.8, "asymmetry": 0.39, "Vzz_axis": "towards a neighbouring C", "isotope": "17O", "quadrupole_coupling_size_MHz": 9.8, "highest_NQR_line_MHz": 2.86}, "O3": {"Vzz_1e21_V_per_m2": -17.5, "asymmetry": 0.88, "Vzz_axis": "at 90° to the line to its nearest atom, an H", "isotope": "17O", "quadrupole_coupling_size_MHz": 10.8, "highest_NQR_line_MHz": 2.92}, "O4": {"Vzz_1e21_V_per_m2": 12.3, "asymmetry": 0.07, "Vzz_axis": "towards a neighbouring S", "isotope": "17O", "quadrupole_coupling_size_MHz": 7.62, "highest_NQR_line_MHz": 2.28}, "S": {"Vzz_1e21_V_per_m2": -2.19, "asymmetry": 0.51, "isotope": "33S", "quadrupole_coupling_size_MHz": 3.68, "highest_NQR_line_MHz": 1.92}}}, "ground_state": {"method": "r²SCAN+rVV10", "program": "dft", "energy_above_hull_meV_per_atom": 177, "magnetic_order": "none"}, "notes_on_the_results": {"notes": ["By Löwdin's projections, O2's p orbital along the axis of Vzz holds 1.36 electrons, and the two across it 1.81 each on average; O3's p orbital along the axis of Vzz holds 1.92 electrons, and the two across it 1.49 each on average; O4's p orbital along the axis of Vzz holds 1.44 electrons, and the two across it 1.76 each on average. These counts move charge from anions to cations, so they compare only between sites with like neighbours, and to about 0.03 electron. In our tests such counts followed large changes of a gradient, but not always those of about 10%.", "Where the asymmetry is near 1, Vzz's sign and axis say little.", "The remaining notes are on the crystal's structure and ground state.", "Its volume ends 6% smaller than in the measured structure from which it began. The calculation leaves out thermal and zero-point expansion."]}, "run_times": {"this_property": ["r²SCAN+rVV10 single point with electric field gradients (61 atoms, 90 k-points): 38 s on 16 vCPUs (AMD EPYC).", "r²SCAN+rVV10 single point (61 atoms, 90 k-points): 61 s on 16 vCPUs (AMD EPYC).", "Together these used 26 vCPU-minutes."]}}